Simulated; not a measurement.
{"fragment": "SiCl3N(CH3)2", "formula": "SiC2H6NCl3", "face": "Mo₃Si(110)", "about": "Part of a network of reactions for the thermal atomic layer deposition of Mo3Si on itself. The slab was cut from the crystal at rev-vdW-DF2's lattice (a = 4.891 Å), and is 6.7 Å thick, with its lowest 44% of atoms held and Si outermost. In rev-vdW-DF2 it had the lowest surface energy of 15 endings of 5 low-index faces that aren't polar, each in its smallest cell, at chemical potentials midway between those of the film's equilibria with its two neighbouring solids. In rev-vdW-DF2's tests of this slab with Cl, CO and an adatom, a finer k-mesh than the energies' moved an energy of adsorption by up to 0.008 eV (0.5%), a wider cell (where the site was the same) by 0.005 eV (0.3%), and more held layers by 0.05 eV (3.1%), where the percentages are of those energies' mean size.", "method": "Plane-wave PAW DFT. rev-vdW-DF2 made the structures and vibrations, from starts that learned potentials proposed, and r²SCAN+rVV10, optB88-vdW and RPBE are single points on those structures. optB88-vdW is close kin to rev-vdW-DF2, so their agreement shows little, and RPBE has no dispersion, so it binds large fragments too weakly. A star marks what is adsorbed. Each fragment is alone in its cell on a clean face, where a film that grows is crowded and rough. Energies are electronic, with no zero-point energy unless they say so. The slab is Mo48Si24, with its lowest 32 atoms held, in a cell of 1.35 nm² by 25 Å, with a dipole correction. Its k-mesh is 2×2 shifted for structures and 3×3 shifted for energies, which are extrapolated from a Gaussian smearing of 0.2 eV. Each energy had a search for lower electronic states. rev-vdW-DF2's also tested for a magnet, and the other methods have spin only where it found one. Free molecules and solids were relaxed in rev-vdW-DF2 too, in cells and meshes of their own, and each method has one cutoff for them and the slab. Atoms count as bonded within 1.22 times the sum of their covalent radii plus 0.1 Å, and hollows of different stacking aren't told apart. Wavenumbers are with the slab held still, so by the reduced mass the stretch of a bond to one of its atoms is too low, by up to about half where that atom is much the lighter.", "search": "The learned potential PET-MAD relaxed 112 starts, which were made by bringing the free molecule down onto the face, so a form that lies behind a barrier isn't among them. It then tried 96 changes to the lowest. Another learned potential relaxed 144 more starts. DFT relaxed 5 of the proposed structures.", "known_errors": ["Against 9 binding energies of H, O and small molecules on Ru, Rh and Ir, derived from measurements, the mean absolute error was 0.33 eV (29% of the mean size) in rev-vdW-DF2, 0.49 (43%) in r²SCAN+rVV10, 0.33 (29%) in optB88-vdW and 0.29 (25%) in RPBE. In rev-vdW-DF2, all of them were too strong. RPBE's error is mostly that of NH₃ and two alkanes, which it binds too weakly or not at all. In rev-vdW-DF2, 7 differences between them of over 0.2 eV (0.61 on average) were 25% off, and 100% had the right sign. So rev-vdW-DF2 missed our pass mark (0.2 eV and 25%, with differences under 50% off and 85% right in sign). Trends between faces are barely tested. No measured case had a halogen, a precursor or a large ligand, or was on Mo or a compound.", "A random 75 early fragments were searched again, about three times as hard and from another seed. In rev-vdW-DF2 that found a state over 0.1 eV lower (3% of a mean formation energy) in 6 of them, by at most 0.8 eV. The larger ones among them had had about 50 to 65 starts on PET-MAD, where later ones have 112."], "adsorption_energy_eV": {"reaction": "SiCl3N(CH3)2(g) → SiCl3N(CH3)2*", "rev-vdW-DF2": -0.8, "r²SCAN+rVV10": -0.87, "optB88-vdW": -0.9, "RPBE": 0.5, "range": "1.40 eV, 182% of their mean size (0.10 eV without RPBE)", "signs": "differ, but only by RPBE's"}, "formation_energy_eV": {"reaction": "2 CH4(g) + NH3(g) + SiH4(g) + 3 HCl(g) → SiCl3N(CH3)2* + 6 H2(g)", "rev-vdW-DF2": -1.89, "r²SCAN+rVV10": -1.87, "optB88-vdW": -2.12, "RPBE": 0.31, "range": "2.43 eV, 157% of their mean size (0.25 eV without RPBE)", "signs": "differ, but only by RPBE's"}, "desorption": {"about": "Whole, by detailed balance with an ideal gas, assuming that every collision sticks with no barrier, on 15 sites a nm². It may react sooner. The adsorbate's atoms vibrate harmonically on a rigid slab, with imaginary modes and those under 50 cm⁻¹ raised to that, which understates the entropy of what is loosely bound.", "°C": [200, 300, 400], "rev-vdW-DF2_zero_point_change_on_adsorbing_eV": 0.01, "free_energy_of_adsorption_at_10_Pa_eV": {"rev-vdW-DF2": [0.56, 0.83, 1.1], "r²SCAN+rVV10": [0.49, 0.76, 1.03], "optB88-vdW": [0.46, 0.73, 1.0]}, "log10_rate_constant_per_s": {"rev-vdW-DF2": [9.7, 11.0, 11.9], "r²SCAN+rVV10": [9.0, 10.5, 11.4], "optB88-vdW": [8.7, 10.2, 11.2], "range": [1.0, 0.8, 0.7]}, "unbound_at_this_structure_or_too_weakly_bound_for_a_rate_in": ["RPBE"]}, "in_rev-vdW-DF2": {"bonded": "Cl to 1 Mo", "bonds_to_the_slab_Å": {"Cl12–Mo(s)": [2.94]}, "own_bonds_Å": {"C1–N5": 1.47, "N5–C6": 1.47, "N5–Si10": 1.72, "Si10–Cl11": 2.05, "Si10–Cl12": 2.07, "Si10–Cl13": 2.04}, "bader_charge_e": -0.02, "bader_charges_e": {"C1": 0.3, "N5": -1.45, "C6": 0.3, "Si10": 2.9, "Cl11": -0.73, "Cl12": -0.74, "Cl13": -0.74}, "work_function_eV": {"clean": 4.7, "with_it": 4.15}, "d_band_centre_of_the_bonded_atoms_when_clean_eV": -0.28, "largest_move_of_a_slab_atom_Å": 0.07, "wavenumbers_cm-1": "25 32 43 47 57 63 125 137 145 165 183 204 209 221 314 322 352 434 552 582 680 942 1037 1074 1121 1124 1244 1388 1413 1420 1433 1436 1453 2900 2905 2959 2962 3014 3021", "poses_and_their_eV_above_it_on_the_structures_mesh": [["Cl to 1 Mo", 0.0], ["no bond to the slab", 0.07]], "structure_Å": "C1 0.00 0.00 2.82; H2 0.43 0.04 3.83; H3 0.80 0.22 2.09; H4 -0.38 -1.01 2.62; N5 -1.07 0.99 2.64; C6 -0.58 2.37 2.80; H7 0.20 2.55 2.05; H8 -0.16 2.54 3.81; H9 -1.39 3.09 2.62; Si10 -2.63 0.66 3.31; Cl11 -2.73 1.05 5.32; Cl12 -3.99 1.93 2.41; Cl13 -3.16 -1.28 2.99; Mo(s) -4.04 1.56 -0.51"}, "run_times": ["a search for a fragment's poses with the learned potential PET-MAD (85 atoms): 1,436 s on 16 vCPUs (Intel Xeon).", "relaxations with a learned potential, and not DFT (85 atoms): 24 s on one shared H100.", "rev-vdW-DF2 relaxation of a slab, 7 runs (72 to 85 atoms): 31 to 469 s each on 16 vCPUs (AMD EPYC, Intel Xeon).", "rev-vdW-DF2 single point on a slab, with a search for lower electronic states, 4 runs (72 to 85 atoms): 15 to 312 s each on 16 vCPUs (AMD EPYC).", "r²SCAN+rVV10 single point on a slab, with a search for lower electronic states, 2 runs (72 to 85 atoms): 108 to 199 s each on 16 vCPUs (AMD EPYC).", "optB88-vdW single point on a slab, with a search for lower electronic states, 2 runs (72 to 85 atoms): 43 to 109 s each on 16 vCPUs (AMD EPYC).", "RPBE single point on a slab, with a search for lower electronic states, 2 runs (72 to 85 atoms): 35 to 43 s each on 16 vCPUs (AMD EPYC).", "rev-vdW-DF2 force constants of an adsorbate by finite differences in the DFT code, 3 runs (85 atoms): 438 to 835 s each on 16 vCPUs (AMD EPYC)."]}